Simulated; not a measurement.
{"formula": "Ca4Ga3Ge", "space_group": "Pmm2", "property": "optical response and colour of a metal", "method": {"name": "r²SCAN", "program": "dft", "known_error": "In our tests on 21 metals, its reflectance near 633 nm missed the measured one by 4 percentage points in the median, but by 19 to 28 in copper, TiN and AuAl₂, and in an earlier test by 38 in VN."}, "notes": ["The spectrum is that of independent particles, without local fields or spin–orbit coupling. The free electrons' damping isn't calculated, but taken as 0.1 eV. The transitions between bands are smeared by 0.1 eV, and their lifetimes, which would smooth peaks and dips, are left out.", "A reflectance is a flat surface's at normal incidence, and the colour is that of its mirror reflection in daylight. They and ε are means over polarisations. The film is free-standing and has that mean ε, and the sunlight is AM1.5G. The sphere is far smaller than the wavelength, and a value for a range is a mean over photon energy. The dip is the lowest clear local minimum from 390 to 750 nm, and its place is only rough.", "The lowest plasmon is taken as the first energy at which ε₁ rises through zero with an ε₂ under 2, or under 5 if that zero is sharp. The strongest peak of energy loss can lie far higher. Over 8 eV ε₁ often grazes zero, so the plasmon can be many eV wide, and another zero could have counted. Its energy hasn't been tested against measurement."], "values": {"unscreened_plasma_energy_of_free_electrons_eV": 2.99, "least_unscreened_plasma_energy_over_polarisations_eV": 1.85, "polarisation_of_plasmon_and_onset": "along b", "lowest_plasmon_eV": 12.37, "interband_onset_eV": null, "reflectance_percent": {"450 nm": 40, "550 nm": 50, "633 nm": 46, "650 nm": 44}, "permittivity_at_633_nm": {"ε1": 7.0, "ε2": 16}, "dip_in_reflectance": {"wavelength_nm": 460, "reflectance_percent": 40}, "interband_ε2": {"0.5 eV": 16, "0.75 eV": 11, "1 eV": 14, "1.25 eV": 17, "1.5 eV": 17, "2 eV": 18, "3 eV": 11, "5 eV": 6.1}, "colour_CIELAB": {"L*": 75, "a*": -3, "b*": 9, "C*": 9}, "sunlight_absorbed_by_an_opaque_piece_percent": 53, "daylight_through_a_10_nm_film_percent": 30, "width_of_hyperbolic_range_eV": 0.15, "absorption_of_a_small_sphere_in_water_um2_per_um3": {"400 to 700 nm": 19, "700 to 1350 nm": 8.1}, "mean_interband_ε2_from_800_to_2500_nm": 15}, "structure": {"cell": {"a": 4.211, "b": 4.452, "c": 11.047}, "sites": [["Ca", "1a", 0, 0, 0], ["Ca", "1b", 0, 0.5, 0.4995], ["Ca", "1c", 0.5, 0, 0.2792], ["Ca", "1d", 0.5, 0.5, 0.7833], ["Ga", "1a", 0, 0, 0.7048], ["Ga", "1b", 0, 0.5, 0.2087], ["Ga", "1c", 0.5, 0, 0.5771], ["Ge", "1d", 0.5, 0.5, 0.0691]], "relaxed_in": "r²SCAN", "starting_structure": "a calculated one from the Alexandria database"}, "ground_state": {"method": "r²SCAN", "program": "dft", "energy_above_hull_meV_per_atom": 22, "magnetic_order": "none"}, "notes_on_the_results": {"notes": ["The free electrons' plasma energy is 2.99 eV (3.0 along a, 3.8 along b and 1.9 along c). The plasmon is given for light polarised along b, where the crystal conducts best. That polarisation's ε₁ first rises through zero at 1.65 eV, but with an ε₂ of 5.4 that is too damped to count as a plasmon. The lowest zero that is sharp, or has little loss, is the plasmon at 12.37 eV.", "Up to 8 eV, the mean ε₂ of the transitions between bands has local peaks of 18 at 1.4 eV and 19 at 2.1 eV. For light polarised along b, the ε₂ of the transitions between bands is already over 1 at 0.3 eV, the lowest energy that is looked at, so no onset is given. A clear window, in which it stays under 1 just above the plasmon, is looked for only where the plasmon lies under 5 eV.", "At 633 nm, by axis, ε is 2.5 + 20i along a, 5.2 + 11i along b and 13 + 19i along c. Depending on the polarisation, it reflects 51% along a, 37% along b and 48% along c, a contrast of 14 points.", "Between 0.5 and 5 eV, a small sphere of it in water absorbs with its most prominent peak at 1.61 eV, where its cross-section for each volume is 12 μm² per μm³ and ε is −0.89 + 6.0i for the polarisation that absorbs most. By 5 eV that cross-section has risen further, to 72. The sphere's plasmon needs ε₁ near −3.5 and a small ε₂.", "From 0.69 eV to 0.84 eV the crystal is hyperbolic: ε₁ is negative for one polarisation and positive for another, and in both larger in size than ε₂. The loss matters least at 0.76 eV, where ε is 16 + 13i along a, −18 + 13i along b and 6.6 + 13i along c. Its lower end is set by the positive ε₁, and just beyond it ε is 10 + 10i along a. Its upper end is set by the negative ε₁, and just beyond it ε is −12 + 12i along b."]}, "run_times": {"this_property": ["r²SCAN single point with independent-particle optics (8 atoms, 288 k-points, 78 empty bands, k·p interpolation between the k-points): 18 min on 4 vCPUs (AMD EPYC)."]}}